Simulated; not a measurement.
{"formula": "VCo3", "space_group": "Pm-3m", "property": "Raman spectrum", "method": {"name": "harmonic modes at Γ, from force constants by displacements in r²SCAN", "program": "The DFT code, with our own scripts for the modes and their symmetries", "known_error": "In our tests on 8 metals, half of 23 measured Raman lines were met within 2.1%, but three were 13 to 15% off."}, "notes": ["Scattering by magnons is left out.", "The k-points can move a metal's low modes far: in our tests a denser mesh raised one by half in one metal, and made a large imaginary one real in another.", "The remaining notes are on the crystal's structure and ground state.", "r²SCAN puts the magnetic metals Cr, Fe and Co too low in energy beside many of their compounds, so one that has been made can seem unstable, most of all where that element is among its competing phases.", "r²SCAN can give a metal moments that are too large, or that the real one lacks, and can choose the wrong order."], "caution": "The crystal's structure or ground state is in some doubt; see the notes after the results.", "values": {"lines_allowed_by_symmetry": 0, "strongest_line_cm-1": null, "strongest_line_percent_of_area": null, "strongest_line_efficiency_1e-9_per_cm_per_sr": 0, "total_efficiency_1e-9_per_cm_per_sr": 0, "lines": [], "optical_modes_by_where_symmetry_allows_them": {"infrared": "2T1u", "neither Raman nor infrared": "T2u"}}, "structure": {"cell": {"a": 3.512}, "sites": [["V", "1a", 0, 0, 0], ["Co", "3c", 0, 0.5, 0.5]], "relaxed_in": "r²SCAN", "starting_structure": "a calculated one from the Open Quantum Materials Database"}, "ground_state": {"method": "r²SCAN", "program": "dft", "energy_above_hull_meV_per_atom": 42, "magnetic_order": "ferrimagnetic"}, "notes_on_the_results": {"notes": ["There is no first-order Raman line. Weaker scattering by pairs of phonons isn't calculated.", "A separate calculation of its harmonic spectrum, by frozen waves, found no imaginary mode at its own wavevectors.", "The remaining notes are on the crystal's structure and ground state.", "Another structure of this formula, one from the Materials Project in space group P6_3/mmc, lies 7 meV per atom below the crystal."]}, "run_times": {"this_property": ["r²SCAN finite-difference Γ-point phonons with their ground state (4 atoms, 4,394 k-points, spin-polarised): 94 s on 16 vCPUs (AMD EPYC)."]}}